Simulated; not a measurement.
{"formula": "C14H16CdI2N4O2", "space_group": "C2/c", "property": "relaxed structure and formation energy", "method": {"name": "r²SCAN+rVV10", "program": "dft", "known_error": "On molecular and organic crystals with hydrogen in our tests, none with a Hubbard U, it put 14 formation energies 0.1 eV per atom below their measured enthalpies, and made volumes 5% too small, on average. Its competing phases and elements may have used any of our builds. Put on one zero, their energies agreed within 0.13 meV per atom in nine of ten, but about one magnetic run in fifty ended in another state."}, "notes": ["The values with spin–orbit coupling rest on a further run, with no atom moved. All the others leave it out.", "The hull is built from a list of measured and predicted phases of these elements, in the same method. Most of those were relaxed by a learned potential and then loosely by DFT, which in a few left the potential's cell as it was.", "The formation energy leaves out zero-point energy, which matters with so much hydrogen, and in our tests those of compounds rich in N–H bonds lay 0.06 to 0.19 eV per atom below their measured enthalpies.", "The cohesive energy is relative to free atoms, and not to free molecules.", "An organic compound can lie far above the hull and still keep, since its bonds change only over high barriers.", "The groups are judged by their atoms' distances, and leave out bonds to metals.", "A label such as N1 counts that element's sites, in the structure's order.", "The formation energy is relative to N₂ molecules, H₂ molecules, hcp Cd, graphite, O₂ molecules and solid I₂.", "Our list of phases has no other structure of this formula, so none was compared.", "In a crystal of molecules, the gap in r²SCAN+rVV10 was typically 35 to 45% narrower than by G₀W₀ in our tests.", "With spin–orbit coupling a gap in r²SCAN+rVV10 is usually too narrow, so it needn't be nearer the real one than the gap without."], "caution": "Some of these results are doubtful; see the notes after them.", "structure": {"cell": {"a": 9.963, "b": 11.147, "c": 16.126, "beta": 92.17}, "sites": [["N", "8f", 0.0218, 0.0279, 0.1399], ["N", "8f", 0.0397, 0.2829, 0.9511], ["H", "8f", 0.001, 0.4505, 0.1249], ["H", "8f", 0.0748, 0.4371, 0.6882], ["H", "8f", 0.0992, 0.4293, 0.8385], ["H", "8f", 0.1153, 0.2685, 0.9116], ["H", "8f", 0.1579, 0.1048, 0.3289], ["H", "8f", 0.1571, 0.2615, 0.4359], ["H", "8f", 0.1997, 0.0387, 0.5955], ["H", "8f", 0.2118, 0.1065, 0.9813], ["Cd", "4e", 0, 0.9029, 0.25], ["C", "8f", -0.0013, 0.4541, 0.639], ["C", "8f", 0.0296, 0.2001, 0.0144], ["C", "8f", 0.0368, 0.3848, 0.5638], ["C", "8f", 0.0757, 0.1099, 0.3708], ["C", "8f", 0.0761, 0.1977, 0.431], ["C", "8f", 0.1226, 0.0293, 0.0868], ["C", "8f", 0.1297, 0.1119, 0.0236], ["O", "8f", 0.129, 0.4148, 0.5206], ["I", "8f", 0.2493, 0.1953, 0.7744]], "relaxed_in": "r²SCAN+rVV10", "before_relaxation": {"source": "a measured one from the Crystallography Open Database", "space_group": "C2/c", "cell": {"a": 10.242, "b": 11.582, "c": 16.287, "beta": 90.87}, "sites": [["N", "8f", 0.0229, 0.0396, 0.1437], ["N", "8f", 0.0341, 0.2825, 0.9536], ["H", "8f", 0.0101, 0.4747, 0.1251], ["H", "8f", 0.0692, 0.4263, 0.6797], ["H", "8f", 0.0785, 0.4226, 0.8469], ["H", "8f", 0.0941, 0.27, 0.9183], ["H", "8f", 0.1353, 0.1218, 0.3266], ["H", "8f", 0.1364, 0.2592, 0.4264], ["H", "8f", 0.1824, 0.0167, 0.5908], ["H", "8f", 0.1886, 0.1144, 0.9862], ["Cd", "4e", 0, 0.9152, 0.25], ["C", "8f", 0.0077, 0.444, 0.6365], ["C", "8f", 0.0274, 0.2031, 0.0179], ["C", "8f", 0.0426, 0.3782, 0.5607], ["C", "8f", 0.0683, 0.1211, 0.3645], ["C", "8f", 0.0706, 0.2039, 0.4245], ["C", "8f", 0.1175, 0.0393, 0.0871], ["C", "8f", 0.122, 0.118, 0.0244], ["O", "8f", 0.1302, 0.4066, 0.5159], ["I", "8f", 0.2349, 0.1871, 0.7739]]}}, "values": {"formation_energy_eV_per_atom": -0.23, "energy_above_hull_meV_per_atom": 162, "cohesive_energy_eV_per_atom": 4.7, "band_gap_eV": 3.67, "gap_is_direct": true, "least_direct_gap_eV": 3.67, "density_g_per_cm3": 2.37, "volume_Å3_per_atom": 11.47, "magnetic_order": "none", "formation_energy_with_spin_orbit_eV_per_atom": -0.229, "band_gap_with_spin_orbit_eV": 3.45, "least_direct_gap_with_spin_orbit_eV": 3.5, "covalent_groups_of_non_metals_per_formula_unit": {"C7H8N2O": 2}, "dimensions_of_bonding": 0, "is_polar": false, "nearest_neighbours_Å": {"N–H": 1.02, "H–C": 1.08, "C–O": 1.22, "N–C": 1.34, "N–Cd": 2.27, "Cd–I": 2.73}, "neighbours": {"N1": "2 C at 1.34 Å (118° apart) and 1 Cd at 2.27 Å", "N2": "1 H at 1.02 Å and 2 C at 1.38 Å (C–N–C 128°)", "H1, H2, H3, H5, H6, H7 and H8": "1 C at 1.08 to 1.09 Å", "H4": "1 N at 1.02 Å, facing 1 I at 2.75 Å (N–H···I 161°)", "Cd": "2 N at 2.27 Å (104° apart) and 2 I at 2.73 Å [CdN₂I₂ tetrahedron, angles 104 to 133°]", "C1": "3 H at 1.09 Å and 1 C at 1.50 Å", "C2": "1 N at 1.38 Å and 2 C at 1.40 Å", "C3": "1 O at 1.22 Å, 1 N at 1.38 Å and 1 C at 1.50 Å", "C4 and C6": "1 H at 1.08 Å, 1 N at 1.34 Å and 1 C at 1.38 Å (N–C–C 123 to 124°)", "C5 and C7": "1 H at 1.08 Å and 2 C at 1.38 to 1.40 Å (C–C–C 118 to 119°)", "O": "1 C at 1.22 Å", "I": "1 Cd at 2.73 Å"}, "lowest_mixture_of_other_formulas": [{"formula": "NH3·H2O", "space_group": "Pbca", "share_of_atoms": 0.359, "formation_energy_eV_per_atom": -0.675}, {"formula": "C", "share_of_atoms": 0.359}, {"formula": "Cd(NH3)2I2", "space_group": "C2/m", "share_of_atoms": 0.282, "formation_energy_eV_per_atom": -0.53, "structure_is_by_analogy": true}], "energy_above_that_mixture_meV_per_atom": 162}, "measured": ["Measured at an unlisted temperature: a = 10.242 Å, b = 11.582 Å, c = 16.287 Å and β = 90.87° (Mukherjee and Biradha, Crystal Growth & Design, 2011; COD 4501396). The relaxed volume is 7.4% smaller. In the measured cell, the relaxed fractional coordinates put every atom but H within 0.19 Å of its measured place, and every H within 0.32 Å. A measured place of H is often rough, above all where it was found with X-rays, which hardly see H and put it too near the atom that it is bonded to."], "notes_on_the_results": {"notes": ["DFT reaches this structure both by itself and after a learned potential has taken the relaxation's first steps. No distortion of lower symmetry was looked for, except any that an order of spins or orbitals brings, so the crystal may be unstable against one.", "Its volume ends 7% smaller than in the measured structure from which it began. The calculation leaves out thermal and zero-point expansion.", "The strongest bonds, judged by their lengths, form separate CdC₁₄O₂N₄H₁₆I₂ groups, and the shortest contact between those is H–H at 2.43 Å. Between atoms other than H it is C–O at 3.07 Å.", "No moments survive from a start with parallel spins.", "The band gap is direct, at the zone-boundary point k = (0.5, 0.5, −0.5). Here k is in the reciprocal axes of the conventional cell.", "Its band edges weren't searched for again with spin–orbit coupling, so its gap with that may be too wide."]}, "run_times": {"relaxation_and_ground_state": ["The learned potential PET-MAD, first guess at the structure, which DFT may not use (78 atoms): 61 s on 4 vCPUs (AMD EPYC).", "r²SCAN+rVV10 single point, 3 runs (78 atoms): from 8 s (9 k-points) to 35 s (12 k-points, spin-polarised) on 16 vCPUs (Intel Xeon), summing to 76 s.", "r²SCAN+rVV10 relaxation, 5 runs (78 atoms): from 18 s (12 k-points, 2 steps) to 1.9 min (12 k-points, 16 steps) on 16 vCPUs (Intel Xeon), summing to 4.0 min.", "r²SCAN+rVV10 single point with band energies, 2 runs (78 atoms, 12 k-points): 29 s (bands at 37 k-points) and 57 s (bands at 52 k-points) on 16 vCPUs (Intel Xeon).", "r²SCAN+rVV10+SOC single point with band energies (78 atoms, 9 k-points, bands at 11 k-points): 60 s on 16 vCPUs (Intel Xeon).", "Together these used 2.1 vCPU-hours."]}}